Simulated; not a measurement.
{"formula": "Ba3Fe2PtO9", "space_group": "P6_3mc", "property": "relaxed structure and formation energy", "method": {"name": "r²SCAN+U (U = 2.5 eV on Fe)", "program": "dft", "known_error": "On oxides and halides with a U in our tests, it missed measured formation enthalpies by 0.03 eV per atom and volumes by 1% on average. Its competing phases and elements may have used any of our builds. Put on one zero, their energies agreed within 0.13 meV per atom in nine of ten, but about one magnetic run in fifty ended in another state."}, "notes": ["A learned potential took the relaxation's first steps, and DFT finished it. No distortion of lower symmetry was looked for, except any that an order of spins or orbitals brings, so the crystal may be unstable against one.", "The values with spin–orbit coupling rest on a further run, with no atom moved and the spins started along c. All the others leave it out.", "The hull is built from a list of measured and predicted phases of these elements, in the same method. Most of those were relaxed by a learned potential and then loosely by DFT, which in a few left the potential's cell as it was.", "The energies of the metals with a U, and of O₂, F₂ and Cl₂, each have a shift that is fitted to measured formation enthalpies.", "A label such as Ba1 counts that element's sites, in the structure's order.", "The formation energy is relative to bcc Ba, Fe's fitted energy, fcc Pt and O₂'s fitted energy.", "Our list of phases has no other structure of this formula, so none was compared.", "Its band edges weren't searched for again with spin–orbit coupling, so its gap with that may be too wide. Its two gaps alone don't show whether spin–orbit coupling has inverted the bands.", "In our tests on oxides, the gap in r²SCAN with a U missed measured ones by 0.5 eV on average, and was about as often too wide as too narrow.", "r²SCAN+U can choose the wrong magnetic order, or give one to a crystal that really has none."], "caution": "Some of these results are doubtful; see the notes after them.", "structure": {"cell": {"a": 5.699, "c": 14.095}, "sites": [["Ba", "2a", 0, 0, 0], ["Ba", "2b", "1/3", "2/3", 0.1617], ["Ba", "2b", "1/3", "2/3", 0.8377], ["Fe", "2a", 0, 0, 0.2518], ["Fe", "2b", "1/3", "2/3", 0.5978], ["Pt", "2b", "1/3", "2/3", 0.4081], ["O", "6c", 0.1655, 0.8345, 0.3262], ["O", "6c", 0.1719, 0.8281, 0.6647], ["O", "6c", 0.483, 0.517, 0.5021]], "relaxed_in": "r²SCAN+U (U = 2.5 eV on Fe)", "before_relaxation": {"source": "a guess, made by putting other elements into another crystal's structure, and relaxing or resizing it with learned potentials", "space_group": "P6_3mc", "cell": {"a": 5.7, "c": 14.086}, "sites": [["Ba", "2a", 0, 0, 0], ["Ba", "2b", "1/3", "2/3", 0.154], ["Ba", "2b", "1/3", "2/3", 0.8329], ["Fe", "2a", 0, 0, 0.2485], ["Fe", "2b", "1/3", "2/3", 0.5936], ["Pt", "2b", "1/3", "2/3", 0.4021], ["O", "6c", 0.1646, 0.8354, 0.3203], ["O", "6c", 0.1731, 0.8269, 0.6599], ["O", "6c", 0.4818, 0.5182, 0.498]]}}, "values": {"formation_energy_eV_per_atom": -2.08, "energy_above_hull_meV_per_atom": 0, "band_gap_eV": 0.22, "gap_is_direct": true, "least_direct_gap_eV": 0.22, "density_g_per_cm3": 7.23, "volume_Å3_per_atom": 13.21, "magnetic_order": "antiferromagnetic", "kind_of_order_is_decided_in_this_method": true, "net_moment_μB_per_formula_unit": 0.0, "formation_energy_with_spin_orbit_eV_per_atom": -2.087, "band_gap_with_spin_orbit_eV": 0.13, "dimensions_of_bonding": 3, "is_polar": true, "nearest_neighbours_Å": {"Fe–O": 1.85, "Pt–O": 1.98, "Ba–O": 2.85}, "neighbours": {"Ba1 and Ba2": "12 O at 2.85 to 2.95 Å", "Ba3": "12 O (6 at 2.85, 3 at 2.91 and 3 at 2.94 Å) [BaO₁₂ cuboctahedron]", "Fe1": "6 O (3 at 1.94 and 3 at 2.09 Å) [FeO₆ octahedron]", "Fe2": "6 O (3 at 1.85 and 3 at 2.00 Å) [FeO₆ octahedron, angles 79 to 96°]", "Pt": "6 O (3 at 1.98 and 3 at 2.02 Å) [PtO₆ octahedron, angles 80 to 94°]", "O1 and O3": "1 Fe at 1.94 to 2.00 Å, 1 Pt at 1.98 to 2.02 Å (Fe–O–Pt 84 to 178°) and 4 Ba at 2.85 to 2.95 Å", "O2": "2 Fe at 1.85 and 2.09 Å (175° apart) and 4 Ba (2 at 2.85, 1 at 2.88 and 1 at 2.91 Å)"}, "shortest_distances_of_other_pairs_Å": {"Fe–Pt": 2.67, "Ba–Fe": 3.38, "Ba–Pt": 3.44, "Fe–Fe": 3.94}, "lowest_mixture_of_other_formulas": [{"formula": "BaFeO3", "space_group": "R3m", "share_of_atoms": 0.667, "formation_energy_eV_per_atom": -2.208}, {"formula": "BaPtO3", "space_group": "P6_3cm", "share_of_atoms": 0.333, "formation_energy_eV_per_atom": -1.827, "structure_is_by_analogy": true}], "energy_above_that_mixture_meV_per_atom": 0}, "notes_on_the_results": {"notes": ["Through its 12 O, Ba1 shares faces with 6 Ba, 5 Fe and 3 Pt, and corners with 12 Ba. Through its 12 O, Ba2 shares faces with 7 Ba, 6 Fe and 1 Pt, and corners with 9 Ba and 3 Pt. Through its 12 O, Ba3 shares faces with 7 Ba, 4 Fe and 3 Pt, and corners with 9 Ba and 3 Fe. Through its 6 O, Fe1 shares faces with 8 Ba, and corners with 3 Fe (Fe–O–Fe 175°) and 3 Pt. Through its 6 O, Fe2 shares faces with 7 Ba and 1 Pt, and corners with 3 Ba and 3 Fe (Fe–O–Fe 175°). Through its 6 O, Pt shares faces with 7 Ba and 1 Fe, and corners with 3 Ba and 3 Fe.", "The relaxed crystal is itself among the listed phases, one built by analogy with a form of Ba₃Fe₂TiO₉.", "Occupations of the d shells' natural orbitals, out of 1 for each spin, with U = 2.5 eV on Fe: Fe1, majority 1.00 × 3, 0.96 × 2 and minority 0.22 × 2, 0.16 × 3; Fe2, majority 1.00 × 3, 0.79 × 2 and minority 0.35 × 2, 0.22 × 2, 0.20.", "The electrons with a U may settle in several states, and this is the lowest that a search found in this cell.", "The band gap is direct, at L."]}, "run_times": {"relaxation_and_ground_state": ["The learned potential PET-OMat, first guess at the structure, which DFT may not use (30 atoms): 14 s on 4 vCPUs (AMD EPYC).", "r²SCAN+U single point, 11 runs (30 atoms, spin-polarised): from 35 s to 89 s (both of those: 32 k-points, light settings) on 4 vCPUs (AMD EPYC), summing to 11 min.", "r²SCAN+U single point, 14 runs (spin-polarised): from 14 s (30 atoms, 50 k-points, light settings) to 76 s (60 atoms, 36 k-points, light settings) on 16 vCPUs (AMD EPYC), summing to 9.8 min.", "r²SCAN+U search for the lowest filling of the orbitals, 2 runs (30 atoms, 9 k-points, spin-polarised, light settings): 33 to 34 s each on 4 vCPUs (AMD EPYC).", "r²SCAN+U relaxation, 4 runs (30 atoms, spin-polarised): from 40 s (50 k-points, 8 steps) to 68 s (147 k-points, 9 steps) on 16 vCPUs (AMD EPYC), summing to 3.5 min.", "r²SCAN+U single point (30 atoms, 50 k-points, light settings): 46 s on 4 vCPUs (AMD EPYC).", "r²SCAN+U single point with band energies, 3 runs (30 atoms, spin-polarised): from 19 s (50 k-points, bands at 9 k-points) to 64 s (147 k-points, bands at 61 k-points) on 16 vCPUs (AMD EPYC), summing to 2.2 min.", "r²SCAN+U+SOC single point with band energies (30 atoms, 50 k-points, bands at 9 k-points): 47 s on 16 vCPUs (AMD EPYC).", "Together these used 5.2 vCPU-hours."]}}